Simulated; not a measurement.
{"formula": "SrPtGeSi2", "space_group": "I4mm", "property": "optical response and colour of a metal", "method": {"name": "r²SCAN", "program": "dft", "known_error": "In our tests on 21 metals, its reflectance near 633 nm missed the measured one by 4 percentage points in the median, but by 19 to 28 in copper, TiN and AuAl₂, and in an earlier test by 38 in VN."}, "notes": ["The spectrum is that of independent particles, without local fields or spin–orbit coupling. The free electrons' damping isn't calculated, but taken as 0.1 eV. The transitions between bands are smeared by 0.1 eV, and their lifetimes, which would smooth peaks and dips, are left out.", "A reflectance is a flat surface's at normal incidence, and the colour is that of its mirror reflection in daylight. They and ε are means over polarisations. The film is free-standing and has that mean ε, and the sunlight is AM1.5G. The sphere is far smaller than the wavelength, and a value for a range is a mean over photon energy. The dip is the lowest clear local minimum from 390 to 750 nm, and its place is only rough.", "The lowest plasmon is taken as the first energy at which ε₁ rises through zero with an ε₂ under 2, or under 5 if that zero is sharp. The strongest peak of energy loss can lie far higher. Over 8 eV ε₁ often grazes zero, so the plasmon can be many eV wide, and another zero could have counted. Its energy hasn't been tested against measurement."], "structure": {"cell": {"a": 4.366, "c": 10.094}, "sites": [["Sr", "2a", 0, 0, 0], ["Pt", "2a", 0, 0, 0.347], ["Ge", "2a", 0, 0, 0.5997], ["Si", "4b", 0, 0.5, 0.2442]], "relaxed_in": "r²SCAN", "starting_structure": "a calculated one from the Open Quantum Materials Database"}, "values": {"unscreened_plasma_energy_of_free_electrons_eV": 4.57, "least_unscreened_plasma_energy_over_polarisations_eV": 3.85, "polarisation_of_plasmon_and_onset": "across c", "lowest_plasmon_eV": 15.79, "interband_onset_eV": null, "reflectance_percent": {"450 nm": 46, "550 nm": 46, "633 nm": 50, "650 nm": 53}, "permittivity_at_633_nm": {"ε1": 0.84, "ε2": 11}, "dip_in_reflectance": {"wavelength_nm": 490, "reflectance_percent": 45}, "interband_ε2": {"0.5 eV": 49, "0.75 eV": 55, "1 eV": 36, "1.25 eV": 32, "1.5 eV": 18, "2 eV": 11, "3 eV": 17, "5 eV": 8.2}, "colour_CIELAB": {"L*": 74, "a*": 3, "b*": 0, "C*": 3}, "sunlight_absorbed_by_an_opaque_piece_percent": 43, "daylight_through_a_10_nm_film_percent": 33, "width_of_hyperbolic_range_eV": 0.0, "absorption_of_a_small_sphere_in_water_um2_per_um3": {"400 to 700 nm": 15, "700 to 1350 nm": 5.2}, "mean_interband_ε2_from_800_to_2500_nm": 39}, "ground_state": {"method": "r²SCAN", "program": "dft", "energy_above_hull_meV_per_atom": 16, "magnetic_order": "none"}, "notes_on_the_results": {"notes": ["The free electrons' plasma energy is 4.57 eV (4.9 across c and 3.9 along c). The plasmon is given for light polarised across c, where the crystal conducts best. That polarisation's ε₁ first rises through zero at 2.28 eV, but with an ε₂ of 13 that is too damped to count as a plasmon. The lowest zero that is sharp, or has little loss, is the plasmon at 15.79 eV.", "Up to 8 eV, the mean ε₂ of the transitions between bands has local peaks of 62 at 0.6 eV and 17 at 3.2 eV. For light polarised across c, the ε₂ of the transitions between bands is already over 1 at 0.3 eV, the lowest energy that is looked at, so no onset is given. A clear window, in which it stays under 1 just above the plasmon, is looked for only where the plasmon lies under 5 eV.", "At 633 nm, by axis, ε is −5.1 + 11i across c and 13 + 12i along c. Depending on the polarisation, it reflects 55% across c and 40% along c, a contrast of 15 points.", "The absorption of a small sphere of it in water has no strong, clear peak between 0.5 and 5 eV, but rises to 65 μm² per μm³ by 5 eV. The sphere's plasmon needs ε₁ near −3.5 and a small ε₂.", "From 1.04 eV to 2.28 eV, ε₁ is negative for one polarisation and positive for another, and that is the widest of several such stretches. But to count as hyperbolic it has to be larger in size than ε₂ in both, and no such range is 0.05 eV wide. Within that stretch it comes nearest at 1.72 eV, where ε is −13 + 14i across c and 9.5 + 10i along c."]}, "run_times": {"this_property": ["r²SCAN single point with independent-particle optics (5 atoms, 600 k-points, 65 bands, k·p interpolation between the k-points): 33 s on 4 vCPUs (AMD EPYC)."]}}